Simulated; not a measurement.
{"formula": "Li2PbSiSe3S", "space_group": "Cm", "property": "band gap", "method": {"name": "HSE06, without phonons or spin–orbit coupling, but for the values that name the coupling", "program": "dft", "known_error": "In our tests on 56 compounds of Tl, Pb or Bi, HSE06 without spin–orbit coupling missed the measured gap by 0.5 eV on average, and was usually too wide."}, "notes": ["HSE06's band edges were sought on its k-mesh, at points where the ground state's bands lie at or near their edges, and where its own levels pointed to a narrower gap. So a place that symmetry doesn't fix is usually taken from those bands, and is only rough.", "The change that spin–orbit coupling makes to the gap is from HSE06 made self-consistent with it.", "In our tests on 16 gaps under 4 eV, HSE06 with the coupling was 0.2 eV narrower than measured on average, and it can be 1 eV narrower in an ionic crystal.", "Coordinates of k are in the reciprocal axes of the conventional cell."], "structure": {"cell": {"a": 8.153, "b": 9.541, "c": 6.202, "beta": 130.46}, "sites": [["Li", "4b", 0, 0.2422, 0], ["Pb", "2a", 0.4722, 0, 0.4612], ["Si", "2a", 0.9968, 0, 0.5253], ["Se", "2a", 0.6393, 0, 0.1348], ["Se", "4b", 0.1472, 0.1954, 0.507], ["S", "2a", 0.0401, 0, 0.9034]], "relaxed_in": "r²SCAN", "starting_structure": "a calculated one from the Open Quantum Materials Database"}, "values": {"band_gap_eV": 2.56, "gap_type": "indirect", "valence_top_at": "zone-boundary point k = (0.5, 0.5, 0)", "conduction_bottom_at": "near k = (0.66, 0, −0.1)", "least_direct_gap_eV": 2.63, "least_direct_gap_at": "near k = (0.19, 0.7, 0.24)", "band_gap_with_spin_orbit_eV": 1.83, "gap_type_with_spin_orbit": "direct, or nearly so", "least_direct_gap_with_spin_orbit_eV": 1.83}, "ground_state": {"method": "r²SCAN", "program": "dft", "energy_above_hull_meV_per_atom": 14, "band_gap_eV": 2.18, "band_gap_with_spin_orbit_eV": 1.46, "magnetic_order": "none"}, "run_times": {"this_property": ["HSE06 single point with band energies, 2 runs (8 atoms): 7 s (3×3×3 k-mesh, bands at 5 k-points) and 12 s (60 k-points, bands at 8 k-points) on 16 vCPUs (AMD EPYC).", "HSE06+SOC single point with band energies (8 atoms, 3×3×3 k-mesh, bands at 5 k-points): 55 s on 16 vCPUs (AMD EPYC).", "Together these used 20 vCPU-minutes."]}}